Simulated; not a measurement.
{"formula": "NaAlH3", "space_group": "Imm2", "property": "relaxed structure and formation energy", "method": {"name": "r²SCAN", "program": "dft", "known_error": "On compounds other than oxides and halides in our tests, it missed measured formation enthalpies by 0.06 eV per atom and volumes by 1.6% on average. Its competing phases and elements may have used any of our builds. Put on one zero, their energies agreed within 0.13 meV per atom in nine of ten, but about one magnetic run in fifty ended in another state."}, "notes": ["A learned potential took the relaxation's first steps, and DFT finished it. No distortion of lower symmetry was looked for, except any that an order of spins or orbitals brings, so the crystal may be unstable against one.", "The hull is built from a list of measured and predicted phases of these elements, in the same method. Most of those were relaxed by a learned potential and then loosely by DFT, which in a few left the potential's cell as it was.", "The formation energy leaves out zero-point energy, which matters with so much hydrogen.", "A label such as H1 counts that element's sites, in the structure's order.", "The formation energy is relative to bcc Na, fcc Al and H₂ molecules.", "Our list of phases has no other structure of this formula, so none was compared.", "The gap in r²SCAN is typically 20 to 30% too narrow, by our tests."], "values": {"formation_energy_eV_per_atom": -0.162, "energy_above_hull_meV_per_atom": 55, "cohesive_energy_eV_per_atom": 2.5, "band_gap_eV": 2.69, "gap_is_direct": false, "least_direct_gap_eV": 3.36, "density_g_per_cm3": 1.22, "volume_Å3_per_atom": 14.38, "magnetic_order": "none", "dimensions_of_bonding": 3, "is_polar": true, "nearest_neighbours_Å": {"Al–H": 1.64, "Na–H": 2.27}, "neighbours": {"Na": "6 H (2 at 2.27, 2 at 2.45 and 2 at 2.52 Å) [distorted NaH₆ trigonal prism]", "Al": "3 H (1 at 1.64 and 2 at 1.65 Å) and 1 Al at 2.62 Å [AlH₃, with angles of 102 and 112°]", "H1": "1 Al at 1.64 Å and 2 Na at 2.27 Å", "H2": "1 Al at 1.65 Å and 2 Na at 2.45 and 2.52 Å"}, "shortest_distances_of_other_pairs_Å": {"Na–Al": 3.22, "Na–Na": 3.43}, "lowest_mixture_of_other_formulas": [{"formula": "Na5Al3H14", "space_group": "P4/mnc", "share_of_atoms": 0.733, "formation_energy_eV_per_atom": -0.239, "structure_is_from": "the Materials Project"}, {"formula": "NaAlH4", "space_group": "I4_1/a", "share_of_atoms": 0.2, "formation_energy_eV_per_atom": -0.208, "structure_is_from": "the Materials Project"}, {"formula": "Al", "share_of_atoms": 0.067}], "energy_above_that_mixture_meV_per_atom": 55}, "structure": {"cell": {"a": 6.821, "b": 9.275, "c": 4.544}, "sites": [["Na", "4d", 0, 0.1847, 0], ["Al", "4c", 0.308, 0, 0.4277], ["H", "4c", 0.2077, 0, 0.1006], ["H", "8e", 0.2145, 0.1468, 0.5754]], "relaxed_in": "r²SCAN", "before_relaxation": {"source": "a calculated one from the Alexandria database", "space_group": "Imm2", "cell": {"a": 6.789, "b": 9.238, "c": 4.465}, "sites": [["Na", "4d", 0, 0.1858, 0], ["Al", "4c", 0.3077, 0, 0.4194], ["H", "4c", 0.2134, 0, 0.0792], ["H", "8e", 0.2104, 0.1487, 0.5627]]}}, "notes_on_the_results": {"notes": ["Through its 6 H, Na shares an edge with 1 Na, and corners with 4 Na (Na–H–Na 119°) and 6 Al. Through its 3 H, Al shares corners with 6 Na.", "No moments survive from a start with parallel spins.", "The band gap is indirect, from the zone-boundary point k = (0.5, 0, 0.5) to the zone-boundary point k = (0, 0.5, 0.5). The least direct gap lies at a point near k = (0.33, 0.5, 0.5). Here k is in the reciprocal axes of the conventional cell."]}, "run_times": {"relaxation_and_ground_state": ["The learned potential PET-MAD, first guess at the structure, which DFT may not use (10 atoms): 13 s on 4 vCPUs (AMD EPYC).", "r²SCAN single point, 2 runs (10 atoms): 11 s (72 k-points, spin-polarised) and 13 s (256 k-points) on 4 vCPUs (Intel Xeon).", "r²SCAN relaxation (10 atoms, 72 k-points, 6 steps): 10 s on 4 vCPUs (Intel Xeon).", "r²SCAN single point with band energies, 2 runs (10 atoms, 72 k-points): 8 s (bands at 25 k-points) and 11 s (bands at 76 k-points) on 4 vCPUs (Intel Xeon).", "Together these used 4.4 vCPU-minutes."]}}